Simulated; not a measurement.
{"formula": "Ca3Al3NbSi2O14", "space_group": "P321", "property": "point defect", "of": {"defect": "O vacancy", "site": ["O", "2d", "1/3", "2/3", 0.7812]}, "method": {"name": "DD-RSH-CAM supercell at one k-point, with the atoms held where r²SCAN left them after a search in PBEsol, and corrected for its size", "program": "VASP 6.6.1, with our DFT code for the band gap and the permittivities, and pydefect 0.10.1 for the correction", "known_error": "Seven anion vacancies' levels were 0.2 eV from measured ones on average."}, "notes": ["VASP then ran DD-RSH-CAM on three of the defect's structures and on the perfect cell, with the atoms held. Those are the states that were stable in r²SCAN or might become so, and the hybrid hasn't tested any other charge. The valence-band top is the perfect cell's highest level, moved by r²SCAN's step from its k-point to the true top, and the gap of 7.7 eV is DD-RSH-CAM's by our DFT code. DD-RSH-CAM's share of exact exchange falls from 100% at short range to 32% at long range, which is the inverse of the crystal's electronic permittivity, and is half way between at 0.3 Å. Where a band edge is made of d levels whose shell isn't full, DD-RSH-CAM's gap can be far too wide: by 1 to 3 eV in the monoxides from MnO to NiO (Liu et al., 2020, J. Phys.: Condens. Matter 32, 015502). In our tests it is 0.7 eV too wide in TiO₂, whose shell is empty, and in LiCoO₂, whose cobalt has no moment, it is 6.5 eV where HSE06 gives 4.2.", "Only the nearest neighbours are listed, so longer bonds may be left out.", "The remaining notes are on the crystal's structure and ground state.", "In a wide-gap oxide of Ti, V, Nb, Ta, Mo or W, the gap in r²SCAN is typically 0 to 15% below the measured edge of absorption, by our tests."], "caution": "Some of these results are doubtful; see the notes after them.", "values": {"host_band_gap_eV": 7.68, "stable_charges": [2, 0], "further_charges_may_be_stable": true, "transition_levels": [{"charges": "+2/0", "above_valence_band_eV": 5.39, "below_conduction_band_eV": 2.28}]}, "structure": {"cell": {"a": 8.011, "c": 4.911}, "sites": [["Ca", "3e", 0.4232, 0, 0], ["Al", "3f", 0.7435, 0, 0.5], ["Nb", "1a", 0, 0, 0], ["Si", "2d", "1/3", "2/3", 0.4558], ["O", "2d", "1/3", "2/3", 0.7812], ["O", "6g", 0.0905, 0.2269, 0.7579], ["O", "6g", 0.155, 0.6835, 0.3197]], "relaxed_in": "r²SCAN", "starting_structure": "a calculated one from the Materials Cloud three-dimensional crystals database, as copied in the data set Massive Atomic Diversity"}, "ground_state": {"method": "r²SCAN", "program": "our DFT code", "energy_above_hull_meV_per_atom": 17, "magnetic_order": "none"}, "notes_on_the_results": {"notes": ["Charges from +2 to 0 were calculated, in a supercell of 69 atoms whose images lie 9.4 Å apart. There, at one mean-value k-point, away from Γ, VASP relaxed eight defect structures with PBEsol, and then, with r²SCAN, the best at each charge that the defect held. A relaxation stops, often at its first step in the second functional, once it is predicted to gain under 4 meV more in the first or 8 meV in the second, and that gain is counted. One that runs out of steps may have up to 50 meV left. The size correction (after Kumagai and Oba) uses a static permittivity of 14.0 to 17.0 by axis. Of three sites it is on the one that is lowest at a charge of +2, by 0.76 and 1.25 eV in PBEsol. Its other charges were started only there, and on another site its levels may differ.", "As the Fermi level rises through the gap, the defect's charge goes from +2 to 0. (+2/0) lies 5.39 eV above the valence-band top and 2.28 eV below the conduction-band bottom. It takes more than one electron at once (negative U), and there the charge +1 lies 0.60 eV higher. No negative state was found to be stable in the gap.", "Counting from the valence-band top, the study from r²SCAN's energies, in HSE06's gap of 5.6 eV, has (+2/0) at 3.91 eV. That puts (+2/0) 1.68 eV below HSE06's conduction-band bottom.", "At a charge of +2, one Si atom nearby moves 1.3 Å away from the site, and then has 4 O at 1.60 to 1.70 Å. At a charge of 0, its nearest Si (at first 1.60 Å away) moves about 0.15 Å inwards.", "At a charge of 0, DD-RSH-CAM leaves a force of 1.1 eV/Å, net of any in the perfect cell, on an atom, so that state might gain up to some tenths of an eV by relaxing.", "No run was made at a negative charge, since the search stops where PBEsol shows no level of the defect's own for more electrons, so such a state isn't ruled out."]}, "run_times": {"this_property": ["Our DFT code, r²SCAN DFPT permittivity and Born charges with their ground state (23 atoms, 36 k-points, further k-points of its own for the field's response): 13 s on 16 vCPUs (AMD EPYC).", "Our DFT code, RPA@r²SCAN dielectric matrix at one q-point with its ground state (23 atoms, 2 k-points, 1,139 empty bands, 150 eV screening cutoff): 15 s on 16 vCPUs (AMD EPYC).", "Our DFT code, DD-RSH-CAM single point (23 atoms, 36 k-points): 48 s on 16 vCPUs (AMD EPYC).", "Our DFT code, DD-RSH-CAM's screened stand-in single point with band energies (23 atoms, 36 k-points, bands at 5 k-points): 74 s on 16 vCPUs (AMD EPYC).", "Our DFT code, r²SCAN single point (23 atoms, 36 k-points): 12 s on 4 vCPUs (AMD EPYC).", "Our DFT code, HSE06 single point with band energies (23 atoms, 36 k-points, bands at 5 k-points): 79 s on 16 vCPUs (AMD EPYC).", "Our DFT code, r²SCAN single point with band energies (23 atoms, 72 k-points, bands at 4 k-points): 16 s on 4 vCPUs (AMD EPYC).", "Our DFT code, r²SCAN DFPT Γ-point phonons, permittivity and Born charges with their ground state (23 atoms, 36 k-points, further k-points of its own for the field's response): 42 s on 16 vCPUs (AMD EPYC).", "pydefect, finite-size charge corrections, 10 runs: 2 to 3 s each on 4 vCPUs (AMD EPYC), summing to 26 s.", "Its runs, timed or not, include those on the perfect crystal, and the semilocal search for the defect's structures."]}}